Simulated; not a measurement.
{"material": "HfCo₂ on ZnO(10-10)", "family": "contacts to zinc oxide and gallium oxide", "design": {"semiconductor": "ZnO", "face": "(10-10)", "contact": "HfCo2"}, "name": "HfCo₂ on ZnO(10-10)", "semiconductor": "ZnO", "semiconductor_face": "(10-10)", "contact": "HfCo2", "contact_structure": "relaxed from COD 1524140", "contact_space_group": "Fd-3m", "spin": "collinear, started from parallel moments", "terminating_element": null, "segregated_element": null, "method": "Periodic cells of alternating semiconductor and contact, each with two interfaces and its own orientation of the contact, which takes the strain. The learned potential PET-MAD chose each cell's endings and arrangement. Our DFT code then relaxed all but the semiconductor's middle in r²SCAN (PAW, 480 eV). A barrier joins r²SCAN's Fermi level to the bulk's HSE06 band edges through the electrostatic potential in that middle, with spin–orbit coupling in the valence edge. It and the interface energy are means of the cell's two interfaces. The interface energy is against the bulk semiconductor and the strained contact, whose strain energy is r²SCAN's, at the chemical potentials given, which are in the middle of any range that is left free, and against the pure element for any added atoms. What any stress in that crystal adds to their difference is taken out. The comparison with measurements doesn't test that strain energy. The interface energy with no reservoir has each cell at the potentials that favour it least, of those that the two crystals allow. A relaxation has settled once its forces are under 0.12 eV/Å and the next step promises under 0.03 eV, or once they are under 0.35 eV/Å and two steps have gained under 0.03 eV.", "check_against_measurements": {"summary": "This method failed its comparison with measurements on such contacts. Against published electron barriers of 28 contacts on ZnO and β-Ga₂O₃, it was 0.57 eV off (root mean square), and 0.28 eV too low on average. The difference between two contacts was 0.75 eV off, which is worse than the 0.25 eV of predicting none, as it makes barriers vary with the metal far more than measured ones do. Compounds and interface energies are unchecked. That comparison came before the search was made to favour stoichiometric faces, and a rerun of most of its cases was still worse than predicting none. The calculated gaps of ZnO and β-Ga₂O₃ are only 2.50 and 4.19 eV, against a measured 3.35 (as quoted in Allen's thesis, University of Canterbury, 2008) and 4.88 (as quoted by Mock et al., Physical Review B 96, 245205, 2017), so hole barriers are probably too low. So these values are this method's, and aren't known to be a real contact's.", "properties": {}}, "notes": ["every interface is clean and at 0 K; the search lets the outer 3 to 4 Å of each crystal mix, which for a reactive metal can take up most or all of the contact, as that may be only 11 Å thick", "the search is short and can miss the lowest arrangement, and the barriers have no image lowering or band bending", "the k-mesh is shifted to leave out the zone's centre, so states at a band's very edge aren't sampled; a negative barrier means that the Fermi level lies in the band, and its size is rough", "VASP supplied the band edges' small steps from the k-mesh to the true extrema, and the spin–orbit shift", "in choosing the cells, any more or less O than a stoichiometric face has was priced at whichever end of the semiconductor's range of chemical potentials favours it least"], "caution": "Some of these results are doubtful; see the notes after them.", "electron_barrier_eV": -0.26, "hole_barrier_eV": 2.76, "hse06_band_gap_eV": 2.5, "interface_energy_J_per_m2": -1.04, "interface_energy_with_no_reservoir_J_per_m2": -0.17, "values_are": "means over the cells", "cells_without_a_result": 0, "barrier_standard_error_eV": 0.27, "barrier_standard_error_is": "from the 0.27 eV by which such a contact's cells usually scatter", "chemical_potentials_against_the_elements_eV": {"Zn": -1.64, "O": -1.64, "Hf": -0.44, "Co": -0.22}, "cells": [{"contact_face": "(100)", "contact_strains_percent": [1.1, -6.0], "area_angstrom2": 67.7, "formula": "Co41Hf26O72Zn69", "electron_barrier_eV": -0.26, "hole_barrier_eV": 2.76, "interface_energy_J_per_m2": -1.04, "rough_electron_barriers_at_the_semiconductors_upper_and_lower_faces_from_the_field_in_its_middle_eV": [-0.38, -0.15], "k_mesh": [4, 4, 1], "largest_force_eV_per_angstrom": 0.127, "relaxation_settled": true, "thickest_mixed_layer_angstrom": 3.3, "contact_atoms": 67, "contact_atoms_over_3.6_angstrom_from_the_semiconductors": 34, "structure_from_the_learned_potential": {"lattice_angstrom": [[-6.478, 0.0, 0.0], [-3.239, -10.451, 0.0], [0.17, 1.181, 38.493]], "species": ["Co", "Co", "Co", "Co", "Co", "Co", "Hf", "Hf", "Co", "Co", "Co", "Co", "Co", "Co", "Hf", "Hf", "O", "Hf", "O", "Zn", "Zn", "Zn", "Zn", "Zn", "O", "O", "O", "Hf", "Hf", "O", "Zn", "Zn", "O", "O", "Zn", "O", "O", "Zn", "O", "Zn", "O", "O", "Zn", "Zn", "O", "O", "Zn", "O", "Zn", "Zn", "Zn", "O", "O", "O", "O", "O", "Zn", "Zn", "Zn", "Zn", "Zn", "O", "Zn", "O", "Zn", "O", "Zn", "O", "Zn", "O", "Zn", "O", "Zn", "O", "Zn", "O", "Zn", "O", "Zn", "O", "Zn", "O", "Zn", "O", "Zn", "O", "Zn", "O", "Zn", "O", "Zn", "O", "Zn", "O", "Zn", "O", "Zn", "O", "Zn", "O", "Zn", "O", "Zn", "O", "Zn", "O", "Zn", "O", "Zn", "O", "Zn", "O", "Zn", "O", "Zn", "O", "Zn", "O", "Zn", "O", "Zn", "O", "Zn", "O", "Zn", "Zn", "Zn", "O", "Zn", "O", "O", "O", "Zn", "O", "O", "Zn", "O", "O", "Zn", "Zn", "Zn", "Zn", "O", "Zn", "Zn", "O", "O", "O", "O", "O", "O", "Zn", "Hf", "O", "Hf", "Zn", "Zn", "O", "Hf", "O", "O", "Zn", "Hf", "Co", "Zn", "Co", "Co", "Hf", "Co", "Co", "Hf", "Hf", "Co", "Co", "Co", "Co", "Co", "Co", "Hf", "Hf", "Hf", "Co", "Co", "Co", "Co", "Co", "Co", "Hf", "Hf", "Hf", "Co", "Co", "Co", "Co", "Co", "Co", "Hf", "Hf", "Hf", "Co", "Co", "Co", "Co", "Co", "Co", "Hf", "Hf", "Hf"], "cartesian_positions_angstrom": [[-7.308, -4.064, -16.332], [-4.166, -7.612, -16.316], [-2.47, -5.847, -16.343], [-5.674, -2.356, -16.294], [-5.783, -9.351, -16.217], [-4.177, -0.56, -16.135], [-8.227, -8.399, -15.464], [-1.645, -1.566, -15.424], [-7.33, -5.882, -14.693], [-4.125, -9.352, -14.624], [-2.334, -3.964, -14.593], [-5.95, -7.789, -14.352], [-5.845, -0.838, -14.486], [-3.945, -2.266, -14.392], [-3.624, -6.173, -14.141], [-6.194, -3.677, -13.952], [-4.199, -4.214, -13.895], [-6.603, -10.247, -13.63], [-2.896, -8.137, -13.64], [-5.976, -6.134, -12.757], [-0.792, -0.302, -12.663], [-2.19, -2.366, -12.614], [-4.928, -8.361, -12.159], [-5.125, -1.652, -12.265], [-2.638, -5.921, -12.173], [-6.302, -4.481, -11.833], [-7.646, -9.701, -11.905], [-1.558, -7.749, -12.224], [-1.639, -4.912, -10.664], [-1.779, -2.819, -10.577], [-4.753, -10.279, -10.385], [-5.007, -5.308, -10.292], [-4.942, -1.945, -10.323], [-4.788, -7.283, -10.314], [-4.762, 0.027, -10.062], [-7.922, -7.105, -10.226], [-9.644, -9.781, -9.283], [-6.554, -2.634, -9.431], [-3.328, -4.732, -9.451], [-3.371, -2.646, -9.388], [-6.312, -9.883, -9.268], [-6.598, -4.704, -9.252], [-6.346, -7.89, -9.243], [-3.172, -7.796, -9.3], [-6.524, -2.022, -7.582], [-3.265, -2.048, -7.558], [-6.463, -0.038, -7.421], [-6.446, -7.255, -7.43], [-3.19, -0.063, -7.383], [-3.266, -5.252, -7.441], [-6.514, -5.288, -7.359], [-3.209, -7.219, -7.463], [-8.068, -9.867, -6.541], [-4.822, -9.852, -6.51], [-4.875, -4.6, -6.56], [-1.665, -4.608, -6.541], [-4.904, -2.622, -6.562], [-1.641, -2.634, -6.552], [-8.08, -7.887, -6.502], [-4.816, -7.876, -6.491], [-1.624, -5.226, -4.636], [-8.096, -7.204, -4.681], [-4.856, -5.215, -4.645], [-4.854, -7.192, -4.674], [-8.097, -10.461, -4.634], [-4.862, -1.99, -4.718], [-4.857, -10.466, -4.619], [-1.622, -1.992, -4.712], [-3.239, -7.831, -3.74], [-3.239, -9.811, -3.74], [-6.478, -7.831, -3.74], [-6.478, -9.811, -3.74], [-6.478, -2.605, -3.74], [-6.478, -4.585, -3.74], [-3.239, -2.605, -3.74], [-3.239, -4.585, -3.74], [-6.478, -5.218, -1.87], [-6.478, -7.198, -1.87], [-3.239, -5.218, -1.87], [-3.239, -7.198, -1.87], [-6.478, -10.444, -1.87], [-3.239, -1.973, -1.87], [-3.239, -10.444, -1.87], [-6.478, -1.973, -1.87], [-8.097, -7.831, -0.935], [-8.097, -9.811, -0.935], [-4.858, -7.831, -0.935], [-4.858, -9.811, -0.935], [-4.858, -2.605, -0.935], [-4.858, -4.585, -0.935], [-1.619, -2.605, -0.935], [-1.619, -4.585, -0.935], [-4.858, -5.218, 0.935], [-4.858, -7.198, 0.935], [-1.619, -5.218, 0.935], [-8.097, -7.198, 0.935], [-4.858, -10.444, 0.935], [-1.619, -1.973, 0.935], [-8.097, -10.444, 0.935], [-4.858, -1.973, 0.935], [-6.478, -7.831, 1.87], [-6.478, -9.811, 1.87], [-3.239, -7.831, 1.87], [-3.239, -9.811, 1.87], [-3.239, -2.605, 1.87], [-3.239, -4.585, 1.87], [-6.478, -2.605, 1.87], [-6.478, -4.585, 1.87], [-3.239, -5.218, 3.74], [-3.239, -7.198, 3.74], [-6.478, -5.218, 3.74], [-6.478, -7.198, 3.74], [-3.239, -10.444, 3.74], [-6.478, -1.973, 3.74], [-6.478, -10.444, 3.74], [-3.239, -1.973, 3.74], [-4.856, -7.85, 4.679], [-4.857, -9.829, 4.738], [-8.1, -7.826, 4.688], [-8.096, -9.798, 4.683], [-1.622, -2.586, 4.637], [-1.622, -4.568, 4.635], [-4.855, -2.622, 4.597], [-4.859, -4.596, 4.653], [-8.123, -5.355, 6.387], [-4.872, -5.36, 6.427], [-4.843, 0.026, 6.507], [-4.816, -1.952, 6.471], [-4.839, -10.414, 6.603], [-1.613, -1.949, 6.548], [-4.853, -7.316, 6.652], [-8.126, -7.3, 6.677], [-6.432, -2.678, 7.236], [-6.506, -4.648, 7.269], [-3.249, -4.652, 7.299], [-3.238, -2.686, 7.32], [-6.507, -9.853, 7.58], [-3.174, -9.852, 7.591], [-6.483, -7.869, 7.627], [-3.262, -7.874, 7.707], [-6.67, -5.181, 9.062], [-3.218, -5.312, 9.063], [-6.226, -2.32, 9.17], [-6.279, -0.214, 9.316], [-3.324, -0.196, 9.309], [-3.299, -2.336, 9.312], [-6.416, -7.117, 9.5], [-3.425, -7.177, 9.675], [-1.567, -0.29, 10.03], [-4.897, -4.732, 10.049], [-1.732, -4.672, 10.117], [-1.5, -2.44, 10.133], [-4.812, -2.776, 10.573], [-4.778, -0.498, 10.681], [-5.137, -6.696, 10.941], [-8.74, -7.521, 11.371], [-4.895, -10.432, 11.876], [-4.75, -8.332, 11.936], [-1.746, -4.64, 12.136], [-6.321, -5.583, 12.247], [-3.578, -3.338, 12.318], [-7.077, -2.321, 12.361], [-4.859, -0.262, 12.763], [-5.156, -2.686, 13.54], [-7.335, -8.234, 13.567], [-2.455, -6.488, 13.561], [-3.972, -4.696, 13.698], [-3.918, -8.487, 13.783], [-5.898, -10.149, 13.94], [-0.506, -0.716, 13.93], [-2.819, -2.222, 14.256], [-6.311, -5.64, 14.365], [-7.021, -3.066, 15.043], [-2.271, -4.772, 15.262], [-4.029, -6.371, 15.37], [-5.756, -8.126, 15.46], [-5.503, -1.263, 15.528], [-7.349, -9.885, 15.57], [-1.478, -0.178, 16.265], [-8.192, -7.405, 16.13], [-4.687, -3.763, 16.146], [-2.254, -2.878, 16.909], [-8.869, -9.939, 17.254], [-5.618, -6.387, 17.089], [-3.897, -1.137, 17.148], [-4.052, -8.151, 17.108], [-7.164, -4.663, 16.988], [-6.452, -8.974, 18.012], [-3.13, -5.545, 17.91], [-6.382, -2.088, 17.897], [-2.279, -1.253, 18.834], [-8.886, -8.118, 18.808], [-5.576, -4.658, 18.768], [-3.875, -2.976, 18.711], [-4.033, -9.844, 18.885], [-7.234, -6.377, 18.788], [-4.726, -0.377, 19.708], [-4.843, -7.204, 19.716], [-1.482, -3.814, 19.674], [-5.545, -2.878, 20.402], [-5.636, -9.966, 20.59], [-2.308, -6.412, 20.536], [-0.704, -1.164, 20.539], [-7.218, -8.16, 20.518], [-3.896, -4.674, 20.423], [-3.176, -9.029, 21.371], [-6.137, -5.257, 21.626], [-3.288, -2.28, 21.541]]}, "structure_relaxed_in_r2scan": {"lattice_angstrom": [[-6.478, 0.0, 0.0], [-3.239, -10.451, 0.0], [-0.03, 1.211, 39.017]], "species": ["Co", "Co", "Co", "Co", "Co", "Co", "Hf", "Hf", "Co", "Co", "Co", "Co", "Co", "Co", "Hf", "Hf", "O", "Hf", "O", "Zn", "Zn", "Zn", "Zn", "Zn", "O", "O", "O", "Hf", "Hf", "O", "Zn", "Zn", "O", "O", "Zn", "O", "O", "Zn", "O", "Zn", "O", "O", "Zn", "Zn", "O", "O", "Zn", "O", "Zn", "Zn", "Zn", "O", "O", "O", "O", "O", "Zn", "Zn", "Zn", "Zn", "Zn", "O", "Zn", "O", "Zn", "O", "Zn", "O", "Zn", "O", "Zn", "O", "Zn", "O", "Zn", "O", "Zn", "O", "Zn", "O", "Zn", "O", "Zn", "O", "Zn", "O", "Zn", "O", "Zn", "O", "Zn", "O", "Zn", "O", "Zn", "O", "Zn", "O", "Zn", "O", "Zn", "O", "Zn", "O", "Zn", "O", "Zn", "O", "Zn", "O", "Zn", "O", "Zn", "O", "Zn", "O", "Zn", "O", "Zn", "O", "Zn", "O", "Zn", "O", "Zn", "Zn", "Zn", "O", "Zn", "O", "O", "O", "Zn", "O", "O", "Zn", "O", "O", "Zn", "Zn", "Zn", "Zn", "O", "Zn", "Zn", "O", "O", "O", "O", "O", "O", "Zn", "Hf", "O", "Hf", "Zn", "Zn", "O", "Hf", "O", "O", "Zn", "Hf", "Co", "Zn", "Co", "Co", "Hf", "Co", "Co", "Hf", "Hf", "Co", "Co", "Co", "Co", "Co", "Co", "Hf", "Hf", "Hf", "Co", "Co", "Co", "Co", "Co", "Co", "Hf", "Hf", "Hf", "Co", "Co", "Co", "Co", "Co", "Co", "Hf", "Hf", "Hf", "Co", "Co", "Co", "Co", "Co", "Co", "Hf", "Hf", "Hf"], "cartesian_positions_angstrom": [[-7.339, -3.869, -16.482], [-4.149, -7.449, -16.461], [-2.479, -5.728, -16.437], [-5.728, -2.118, -16.483], [-5.774, -9.147, -16.334], [-4.148, -0.417, -16.292], [-8.26, -8.252, -15.406], [-1.658, -1.343, -15.497], [-7.328, -5.78, -14.764], [-4.18, -9.255, -14.684], [-2.39, -3.794, -14.812], [-5.94, -7.581, -14.432], [-5.744, -0.632, -14.556], [-3.892, -2.019, -14.323], [-3.663, -5.973, -14.044], [-6.222, -3.539, -14.086], [-4.198, -3.997, -14.082], [-6.53, -10.084, -13.465], [-2.878, -7.937, -13.61], [-6.016, -5.918, -12.678], [-0.664, -0.122, -12.686], [-2.161, -2.092, -12.441], [-4.904, -8.148, -12.169], [-5.116, -1.583, -12.226], [-2.678, -5.76, -12.184], [-7.28, -3.599, -12.368], [-7.571, -9.477, -11.814], [-1.544, -7.523, -12.162], [-1.563, -4.69, -10.742], [-1.821, -2.612, -10.308], [-4.746, -10.224, -10.427], [-4.918, -5.414, -10.56], [-4.968, -1.868, -10.287], [-4.736, -7.418, -10.268], [-4.743, 0.096, -10.07], [-7.978, -7.023, -10.162], [-9.644, -9.784, -9.261], [-6.56, -2.518, -9.368], [-3.328, -4.713, -9.536], [-3.476, -2.665, -9.312], [-6.29, -9.842, -9.258], [-6.496, -4.595, -9.392], [-6.372, -7.841, -9.28], [-3.121, -7.793, -9.267], [-6.52, -1.978, -7.494], [-3.296, -2.014, -7.484], [-6.465, 0.007, -7.411], [-6.445, -7.196, -7.449], [-3.186, -0.032, -7.405], [-3.26, -5.218, -7.56], [-6.494, -5.222, -7.505], [-3.211, -7.186, -7.428], [-8.059, -9.819, -6.529], [-4.83, -9.812, -6.492], [-4.865, -4.597, -6.589], [-1.65, -4.602, -6.592], [-4.913, -2.62, -6.526], [-1.658, -2.628, -6.551], [-8.064, -7.836, -6.513], [-4.831, -7.834, -6.508], [-1.623, -5.209, -4.686], [-8.094, -7.189, -4.666], [-4.856, -5.209, -4.684], [-4.857, -7.186, -4.661], [-8.095, -10.445, -4.653], [-4.864, -1.975, -4.68], [-4.857, -10.461, -4.634], [-1.623, -1.988, -4.693], [-3.239, -7.831, -3.74], [-3.239, -9.811, -3.74], [-6.478, -7.831, -3.74], [-6.478, -9.811, -3.74], [-6.478, -2.605, -3.74], [-6.478, -4.585, -3.74], [-3.239, -2.605, -3.74], [-3.239, -4.585, -3.74], [-6.478, -5.218, -1.87], [-6.478, -7.198, -1.87], [-3.239, -5.218, -1.87], [-3.239, -7.198, -1.87], [-6.478, -10.444, -1.87], [-3.239, -1.973, -1.87], [-3.239, -10.444, -1.87], [-6.478, -1.973, -1.87], [-8.097, -7.831, -0.935], [-8.097, -9.811, -0.935], [-4.858, -7.831, -0.935], [-4.858, -9.811, -0.935], [-4.858, -2.605, -0.935], [-4.858, -4.585, -0.935], [-1.619, -2.605, -0.935], [-1.619, -4.585, -0.935], [-4.858, -5.218, 0.935], [-4.858, -7.198, 0.935], [-1.619, -5.218, 0.935], [-8.097, -7.198, 0.935], [-4.858, -10.444, 0.935], [-1.619, -1.973, 0.935], [-8.097, -10.444, 0.935], [-4.858, -1.973, 0.935], [-6.478, -7.831, 1.87], [-6.478, -9.811, 1.87], [-3.239, -7.831, 1.87], [-3.239, -9.811, 1.87], [-3.239, -2.605, 1.87], [-3.239, -4.585, 1.87], [-6.478, -2.605, 1.87], [-6.478, -4.585, 1.87], [-3.239, -5.218, 3.74], [-3.239, -7.198, 3.74], [-6.478, -5.218, 3.74], [-6.478, -7.198, 3.74], [-3.239, -10.444, 3.74], [-6.478, -1.973, 3.74], [-6.478, -10.444, 3.74], [-3.239, -1.973, 3.74], [-4.855, -7.851, 4.696], [-4.857, -9.829, 4.734], [-8.103, -7.822, 4.71], [-8.096, -9.794, 4.681], [-1.623, -2.578, 4.664], [-1.624, -4.561, 4.624], [-4.853, -2.612, 4.622], [-4.856, -4.585, 4.631], [-8.127, -5.326, 6.401], [-4.855, -5.345, 6.416], [-4.846, 0.053, 6.53], [-4.796, -1.925, 6.47], [-4.845, -10.396, 6.623], [-1.614, -1.933, 6.555], [-4.853, -7.299, 6.644], [-8.144, -7.276, 6.674], [-6.418, -2.624, 7.273], [-6.488, -4.597, 7.215], [-3.254, -4.626, 7.309], [-3.237, -2.655, 7.381], [-6.509, -9.827, 7.601], [-3.181, -9.836, 7.615], [-6.494, -7.843, 7.635], [-3.275, -7.862, 7.744], [-6.588, -5.083, 9.025], [-3.216, -5.299, 9.082], [-6.177, -2.266, 9.184], [-6.295, -0.182, 9.367], [-3.313, -0.158, 9.354], [-3.262, -2.259, 9.336], [-6.417, -7.041, 9.45], [-3.459, -7.154, 9.681], [-1.573, -0.217, 10.121], [-4.879, -4.667, 10.094], [-1.685, -4.61, 10.021], [-1.434, -2.372, 10.184], [-4.737, -2.705, 10.657], [-4.798, -0.435, 10.724], [-5.175, -6.644, 10.907], [-8.932, -7.54, 11.568], [-5.003, -10.391, 11.98], [-4.729, -8.233, 11.961], [-1.793, -4.68, 12.017], [-6.376, -5.61, 12.254], [-3.284, -3.252, 12.113], [-6.981, -2.326, 12.421], [-5.021, -0.122, 12.783], [-5.428, -2.508, 14.028], [-7.514, -8.07, 13.677], [-2.626, -6.293, 13.738], [-4.12, -4.442, 13.742], [-4.055, -8.382, 13.861], [-6.06, -9.982, 14.05], [-0.696, -0.625, 14.006], [-2.948, -2.101, 14.035], [-6.428, -5.44, 14.359], [-7.28, -2.798, 15.474], [-2.405, -4.5, 15.386], [-4.214, -6.172, 15.507], [-5.895, -7.938, 15.605], [-5.7, -0.938, 15.687], [-7.517, -9.659, 15.677], [-1.7, -0.053, 16.345], [-8.314, -7.125, 16.235], [-4.815, -3.584, 16.27], [-2.481, -2.713, 17.21], [-9.054, -9.656, 17.424], [-5.79, -6.19, 17.29], [-4.09, -1.008, 17.351], [-4.186, -7.927, 17.31], [-7.351, -4.489, 17.231], [-6.612, -8.77, 18.208], [-3.301, -5.332, 18.162], [-6.57, -1.896, 18.144], [-2.517, -1.0, 19.097], [-9.033, -7.915, 19.112], [-5.754, -4.452, 19.037], [-4.1, -2.745, 19.048], [-4.181, -9.667, 19.127], [-7.389, -6.182, 19.084], [-4.923, -0.162, 19.994], [-5.002, -6.988, 20.034], [-1.699, -3.604, 20.039], [-5.759, -2.691, 20.761], [-5.812, -9.719, 20.908], [-2.481, -6.209, 20.88], [-0.953, -0.978, 20.839], [-7.377, -7.916, 20.91], [-4.111, -4.462, 20.792], [-3.338, -8.82, 21.727], [-6.357, -5.063, 22.034], [-3.524, -2.052, 21.967]]}}], "notes_on_the_results": {"notes": ["in cell 1 one or more of the contact's atoms have at least four O neighbours, as in their oxide, which the mixed layer's thickness can miss; the barrier is that of this reacted interface", "at electron barriers under 0.37 eV the Fermi level is inside r²SCAN's own conduction band, whose electrons may hold the barrier up", "in its cell the two crystals have mixed, so the interface isn't abrupt: the barrier there is that of the mixed layer found, and not of the contact's own crystal and face, and the interface energy includes the heat of that reaction, as far as this thin cell and short search let it go", "the search could add or remove atoms at the chemical potentials given, as if from a reservoir, and the interface energy includes what that gained; had the two crystals been their only source, with pure elements left over, the same cells would give −0.17 J/m², or less if those elements reacted in turn", "the learned potential has no spin; in r²SCAN the moments were started parallel, and some may have turned over; no other start was tried, though another order may lie lower, and the real crystal may be antiferromagnetic or nonmagnetic"]}, "run_times": ["structure search with the learned potential PET-MAD (208 atoms): 1,463 s on 16 vCPUs (AMD EPYC).", "r²SCAN relaxation in our DFT code (208 atoms): 4,138 s on 16 vCPUs (AMD EPYC).", "r²SCAN single point in our DFT code (208 atoms): 9,744 s on 60 vCPUs (Intel Xeon).", "r²SCAN relaxation of the bulk contact, strained and unstrained, in our DFT code (6 atoms): 799 s on 4 vCPUs (Intel Xeon)."]}